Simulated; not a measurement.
{"formula": "La2Rh2Pd4B", "space_group": "P4/mmm", "property": "optical response and colour of a metal", "method": {"name": "r²SCAN", "program": "dft", "known_error": "In our tests on 21 metals, its reflectance near 633 nm missed the measured one by 4 percentage points in the median, but by 19 to 28 in copper, TiN and AuAl₂, and in an earlier test by 38 in VN."}, "notes": ["The spectrum is that of independent particles, without local fields or spin–orbit coupling. The free electrons' damping isn't calculated, but taken as 0.1 eV. The transitions between bands are smeared by 0.1 eV, and their lifetimes, which would smooth peaks and dips, are left out.", "A reflectance is a flat surface's at normal incidence, and the colour is that of its mirror reflection in daylight. They and ε are means over polarisations. The film is free-standing and has that mean ε, and the sunlight is AM1.5G. The sphere is far smaller than the wavelength, and a value for a range is a mean over photon energy. The dip is the lowest clear local minimum from 390 to 750 nm, and its place is only rough.", "r²SCAN misplaces the f levels of La, so the transitions from or to them are unreliable.", "The lowest plasmon is taken as the first energy at which ε₁ rises through zero with an ε₂ under 2, or under 5 if that zero is sharp. The strongest peak of energy loss can lie far higher. Over 8 eV ε₁ often grazes zero, so the plasmon can be many eV wide, and another zero could have counted. Its energy hasn't been tested against measurement."], "values": {"unscreened_plasma_energy_of_free_electrons_eV": 3.29, "least_unscreened_plasma_energy_over_polarisations_eV": 2.43, "polarisation_of_plasmon_and_onset": "across c", "lowest_plasmon_eV": 11.75, "interband_onset_eV": null, "reflectance_percent": {"450 nm": 49, "550 nm": 55, "633 nm": 54, "650 nm": 54}, "permittivity_at_633_nm": {"ε1": 17, "ε2": 28}, "dip_in_reflectance": {"wavelength_nm": 430, "reflectance_percent": 44}, "interband_ε2": {"0.5 eV": 19, "0.75 eV": 13, "1 eV": 6.7, "1.25 eV": 4.7, "1.5 eV": 10, "2 eV": 28, "3 eV": 15, "5 eV": 12}, "colour_CIELAB": {"L*": 79, "a*": -3, "b*": 6, "C*": 6}, "sunlight_absorbed_by_an_opaque_piece_percent": 51, "daylight_through_a_10_nm_film_percent": 16, "width_of_hyperbolic_range_eV": 0.0, "absorption_of_a_small_sphere_in_water_um2_per_um3": {"400 to 700 nm": 11, "700 to 1350 nm": 2.6}, "mean_interband_ε2_from_800_to_2500_nm": 9.9}, "structure": {"cell": {"a": 4.276, "c": 8.335}, "sites": [["La", "2g", 0, 0, 0.2497], ["Rh", "2e", 0, 0.5, 0.5], ["Pd", "2f", 0, 0.5, 0], ["Pd", "2h", 0.5, 0.5, 0.2397], ["B", "1d", 0.5, 0.5, 0.5]], "relaxed_in": "r²SCAN", "starting_structure": "a calculated one, made by putting other elements into a structure from the Materials Project or the Crystallography Open Database and relaxing it with the learned potential PET-OMat"}, "ground_state": {"method": "r²SCAN", "program": "dft", "energy_above_hull_meV_per_atom": 0, "magnetic_order": "none"}, "notes_on_the_results": {"notes": ["The free electrons' plasma energy is 3.29 eV (3.6 across c and 2.4 along c). The plasmon is given for light polarised across c, where the crystal conducts best. That polarisation's ε₁ first rises through zero at 0.82 eV, but with an ε₂ of 9.3 that is too damped to count as a plasmon. The lowest zero that is sharp, or has little loss, is the plasmon at 11.75 eV.", "Up to 8 eV, the mean ε₂ of the transitions between bands has local peaks of 19 at 0.6 eV and 28 at 2.0 eV. For light polarised across c, the ε₂ of the transitions between bands is already over 1 at 0.3 eV, the lowest energy that is looked at, so no onset is given. A clear window, in which it stays under 1 just above the plasmon, is looked for only where the plasmon lies under 5 eV.", "At 633 nm, depending on the polarisation, it reflects 56% across c and 52% along c, a contrast of 3 points by the unrounded values.", "Between 0.5 and 5 eV, a small sphere of it in water absorbs with its most prominent peak at 0.81 eV, where its cross-section for each volume is 6.5 μm² per μm³ and ε is −0.59 + 9.5i for the polarisation that absorbs most. By 5 eV that cross-section has risen further, to 44. The sphere's plasmon needs ε₁ near −3.5 and a small ε₂.", "From 0.38 eV to 0.82 eV, ε₁ is negative for one polarisation and positive for another, and that is the widest of several such stretches. But to count as hyperbolic it has to be larger in size than ε₂ in both, and no such range is 0.05 eV wide. Within that stretch it comes nearest at 0.52 eV, where ε is −24 + 29i across c and 18 + 23i along c."]}, "run_times": {"this_property": ["r²SCAN single point with independent-particle optics (9 atoms, 384 k-points, 100 empty bands, k·p interpolation between the k-points): 26 min on 4 vCPUs (AMD EPYC)."]}}